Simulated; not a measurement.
{"material": "PtGe on BAs(001)", "family": "semiconductors under one contact", "design": {"semiconductor": "BAs", "face": "(001)", "contact": "PtGe"}, "name": "PtGe on BAs(001)", "semiconductor": "BAs", "semiconductor_face": "(001)", "contact": "PtGe", "contact_structure": "MnP type", "contact_space_group": "Pnma", "spin": "none, so any magnetic order is left out", "terminating_element": null, "segregated_element": null, "method": "Periodic cells of alternating semiconductor and contact, each with two interfaces and its own orientation of the contact, which takes the strain. The learned potential PET-MAD chose each cell's endings and arrangement. Our DFT code then relaxed all but the semiconductor's middle in r²SCAN (PAW, 480 eV). A barrier joins r²SCAN's Fermi level to the bulk's HSE06 band edges through the electrostatic potential in that middle, with spin–orbit coupling in the valence edge. It and the interface energy are means of the cell's two interfaces. The interface energy is against the bulk semiconductor and the strained contact, whose strain energy is the learned potential's, at the chemical potentials given, which are in the middle of any range that is left free, and against the pure element for any added atoms. That with no reservoir has each cell at the potentials that favour it least, of those that the two crystals allow. A relaxation has settled once its forces are under 0.12 eV/Å and the next step promises under 0.03 eV, or once they are under 0.35 eV/Å and two steps have gained under 0.03 eV.", "check_against_measurements": {"summary": "The calculated electron barriers were compared with 84 published values, for cleanly laid metals and a few silicides on 16 semiconductors, and their difference between two semiconductors under one contact was 0.42 eV off (root mean square), or 0.38 eV without two partly finished cases. Diamond, SiC, GaN and ZnO were then set aside, as their barriers had been 0.6 to 1.2 eV off in separate checks of changing the contact, and on the other eleven it was 0.30 eV off, against 0.58 eV for predicting none, with barriers that were 0.16 eV too low on average, and nearly 0.4 eV on ZnS, ZnTe and CdTe. The difference between two contacts on one III–V crystal was worse than predicting none, and so was that between two nitrides or other such compounds on Si or Ge. On Ge, counting a later comparison, six of the seven contacts that were calculated under 0.35 eV measure 0.49 to 0.60. The ordered alloys, InAs, GaSb, AlSb, AlP, BP, BAs, BeTe, CdSe, the polar faces of CdS, compound contacts on any of these but Si and Ge, hole barriers, interface energies and the effect of changing the face are unchecked.", "properties": {"electron barrier": {"bar": "missed, with an error in a change of 0.42 eV, against a bar of 0.40 and 1.50 for predicting no change, once two partly finished cases are counted", "least_change_taken_as_resolved": "0.45 eV"}}, "failed": {"a barrier's change between two contacts on one III–V crystal": "an error in a change of 0.22 eV, against a bar of 0.40 and 0.17 for predicting no change", "a barrier's change between two nitrides or other such compounds on Si or Ge": "an error in a change of 0.36 eV, against a bar of 0.40 and 0.26 for predicting no change"}}, "notes": ["with one cell, the barrier is that of the arrangement found, and another search could give a different one", "arsenic's chemical potential is against its layers as r²SCAN relaxed them, which lie much further apart than in grey arsenic", "every interface is clean and at 0 K; the search lets the outer 3 to 4 Å of each crystal mix, which for a reactive metal can take up most or all of the contact, as that may be only 11 Å thick", "the search is short and can miss the lowest arrangement, and the barriers have no image lowering or band bending", "the k-mesh is shifted to leave out the zone's centre, so states at a band's very edge aren't sampled; a negative barrier means that the Fermi level lies in the band, and its size is rough", "VASP supplied the band edges' small steps from the k-mesh to the true extrema, and the spin–orbit shift"], "caution": "Some of these results are doubtful; see the notes after them.", "electron_barrier_eV": 1.25, "hole_barrier_eV": 0.51, "hse06_band_gap_eV": 1.76, "interface_energy_J_per_m2": 0.49, "interface_energy_with_no_reservoir_J_per_m2": 0.89, "values_are": "means over the cells", "cells_without_a_result": 0, "barrier_standard_error_eV": 0.14, "barrier_standard_error_is": "from the 0.14 eV by which such a contact's cells usually scatter", "chemical_potentials_against_the_elements_eV": {"B": -0.1, "As": -0.1, "Pt": -0.47, "Ge": -0.47}, "cells": [{"contact_face": "(100)", "contact_strains_percent": [6.9, -5.8], "area_angstrom2": 45.8, "formula": "As40B36Ge16Pt20", "electron_barrier_eV": 1.25, "hole_barrier_eV": 0.51, "interface_energy_J_per_m2": 0.49, "rough_electron_barriers_at_the_semiconductors_upper_and_lower_faces_from_the_field_in_its_middle_eV": [1.36, 1.14], "k_mesh": [4, 4, 1], "largest_force_eV_per_angstrom": 0.089, "relaxation_settled": true, "thickest_mixed_layer_angstrom": 0.0, "contact_atoms": 36, "contact_atoms_over_3.6_angstrom_from_the_semiconductors": 22, "structure_from_the_learned_potential": {"lattice_angstrom": [[-6.769, 0.0, 0.0], [-3.384, -6.769, 0.0], [2.503, 3.158, 36.525]], "species": ["Pt", "Pt", "Pt", "Pt", "Ge", "Ge", "Ge", "Ge", "Pt", "Pt", "Pt", "Pt", "As", "As", "As", "As", "B", "B", "B", "B", "As", "As", "As", "As", "B", "B", "B", "B", "As", "As", "As", "As", "B", "B", "B", "B", "As", "As", "As", "As", "B", "B", "B", "B", "As", "As", "As", "As", "B", "B", "B", "B", "As", "As", "As", "As", "B", "B", "B", "B", "As", "As", "As", "As", "B", "B", "B", "B", "As", "As", "As", "As", "B", "B", "B", "B", "As", "As", "As", "As", "B", "B", "B", "B", "As", "As", "As", "As", "Pt", "Pt", "Pt", "Pt", "Ge", "Ge", "Ge", "Ge", "Pt", "Pt", "Pt", "Pt", "Ge", "Ge", "Ge", "Ge", "Pt", "Pt", "Pt", "Pt", "Ge", "Ge", "Ge", "Ge"], "cartesian_positions_angstrom": [[-9.015, -4.781, -15.954], [-4.119, -1.427, -15.939], [-1.147, -1.704, -15.866], [-6.061, -5.097, -15.869], [-4.083, -3.717, -14.667], [-6.095, -0.338, -14.662], [-7.391, -3.826, -14.195], [-2.774, -0.423, -14.152], [-9.146, -5.123, -13.138], [-4.708, -1.734, -13.135], [-5.426, -5.08, -13.1], [-1.035, -1.707, -13.06], [-8.454, -6.764, -11.391], [-1.739, -3.403, -11.375], [-5.022, -6.764, -11.333], [-5.09, -3.38, -11.337], [-6.756, -6.766, -10.19], [-6.802, -3.4, -10.176], [-3.4, -3.365, -10.156], [-10.116, -6.762, -10.149], [-6.748, -5.081, -8.978], [-6.793, -1.697, -8.976], [-3.406, -1.68, -8.975], [-3.353, -5.067, -8.965], [-5.061, -5.076, -7.778], [-1.707, -1.688, -7.775], [-5.094, -1.692, -7.778], [-8.441, -5.075, -7.77], [-8.464, -6.768, -6.579], [-5.077, -6.766, -6.58], [-1.688, -3.382, -6.579], [-5.074, -3.383, -6.582], [-6.771, 0.0, -5.382], [-3.386, -0.0, -5.384], [-6.766, -3.382, -5.383], [-3.382, -3.385, -5.384], [-3.385, -5.076, -4.188], [-6.77, -5.075, -4.189], [-6.767, -1.691, -4.187], [-3.383, -1.692, -4.188], [-5.077, -1.692, -2.992], [-1.692, -1.692, -2.992], [-5.077, -5.077, -2.992], [-8.461, -5.077, -2.992], [-5.077, 0.0, -1.795], [-1.692, 0.0, -1.795], [-5.077, -3.384, -1.795], [-8.461, -3.384, -1.795], [-3.384, -3.384, -0.598], [-6.769, -3.384, -0.598], [-6.769, 0.0, -0.598], [-3.384, 0.0, -0.598], [-3.384, -1.692, 0.598], [-6.769, -1.692, 0.598], [-3.384, -5.077, 0.598], [-6.769, -5.077, 0.598], [-8.461, -5.077, 1.795], [-5.077, -5.077, 1.795], [-5.077, -1.692, 1.795], [-1.692, -1.692, 1.795], [-8.461, -3.384, 2.992], [-5.077, -3.384, 2.992], [-5.077, 0.0, 2.992], [-1.692, 0.0, 2.992], [-3.387, 0.001, 4.188], [-6.767, -0.005, 4.187], [-3.388, -3.382, 4.188], [-6.768, -3.387, 4.188], [-6.768, -5.077, 5.382], [-3.384, -5.078, 5.372], [-3.381, -1.686, 5.392], [-6.775, -1.7, 5.392], [-5.069, -5.114, 6.567], [-8.468, -5.044, 6.568], [-5.08, -1.695, 6.578], [-1.693, -1.693, 6.606], [-8.483, -6.723, 7.732], [-5.057, -3.438, 7.732], [-1.684, -0.016, 7.827], [-1.702, -3.369, 7.828], [-6.825, -6.769, 8.937], [-6.716, -3.387, 8.938], [-3.429, -3.402, 9.02], [-10.116, -6.731, 9.022], [-6.353, -1.704, 10.064], [-3.791, -1.67, 10.084], [-6.784, -5.083, 10.12], [-3.388, -5.066, 10.332], [-8.271, -5.062, 12.044], [-5.3, -5.314, 12.043], [-7.056, -1.995, 12.332], [-3.171, -1.634, 12.398], [-3.349, -6.467, 13.087], [-5.025, -3.043, 13.142], [-6.79, -6.383, 13.773], [-1.767, -3.147, 13.866], [-4.867, -5.043, 14.865], [-8.771, -5.44, 14.922], [-6.574, -1.692, 15.035], [-3.636, -2.003, 15.099], [-1.753, -0.589, 16.061], [-6.824, -4.017, 16.028], [-3.452, -4.007, 16.695], [-5.133, -0.572, 16.716], [-7.023, -2.02, 17.788], [-5.37, -5.414, 17.738], [-3.191, -1.646, 17.866], [-8.256, -5.024, 17.813], [-3.428, -6.437, 18.91], [-5.075, -3.073, 18.93], [-1.671, -3.061, 19.533], [-6.834, -6.413, 19.532]]}, "structure_relaxed_in_r2scan": {"lattice_angstrom": [[-6.769, 0.0, 0.0], [-3.384, -6.769, 0.0], [2.436, 3.25, 36.711]], "species": ["Pt", "Pt", "Pt", "Pt", "Ge", "Ge", "Ge", "Ge", "Pt", "Pt", "Pt", "Pt", "As", "As", "As", "As", "B", "B", "B", "B", "As", "As", "As", "As", "B", "B", "B", "B", "As", "As", "As", "As", "B", "B", "B", "B", "As", "As", "As", "As", "B", "B", "B", "B", "As", "As", "As", "As", "B", "B", "B", "B", "As", "As", "As", "As", "B", "B", "B", "B", "As", "As", "As", "As", "B", "B", "B", "B", "As", "As", "As", "As", "B", "B", "B", "B", "As", "As", "As", "As", "B", "B", "B", "B", "As", "As", "As", "As", "Pt", "Pt", "Pt", "Pt", "Ge", "Ge", "Ge", "Ge", "Pt", "Pt", "Pt", "Pt", "Ge", "Ge", "Ge", "Ge", "Pt", "Pt", "Pt", "Pt", "Ge", "Ge", "Ge", "Ge"], "cartesian_positions_angstrom": [[-8.973, -4.909, -15.934], [-4.04, -1.582, -15.961], [-1.084, -1.625, -15.846], [-6.068, -4.984, -15.91], [-4.046, -3.793, -14.685], [-6.031, -0.399, -14.656], [-7.417, -3.756, -14.27], [-2.732, -0.342, -14.298], [-9.055, -5.186, -13.099], [-4.584, -1.742, -13.127], [-5.484, -5.041, -13.079], [-1.134, -1.699, -13.011], [-8.422, -6.814, -11.386], [-1.754, -3.434, -11.393], [-5.023, -6.749, -11.355], [-5.109, -3.365, -11.347], [-6.737, -6.764, -10.197], [-6.817, -3.393, -10.197], [-3.41, -3.376, -10.178], [-10.11, -6.772, -10.175], [-6.744, -5.078, -8.984], [-6.809, -1.701, -8.985], [-3.406, -1.687, -8.983], [-3.349, -5.075, -8.979], [-5.056, -5.08, -7.785], [-1.712, -1.692, -7.777], [-5.098, -1.695, -7.791], [-8.44, -5.076, -7.778], [-8.466, -6.772, -6.589], [-5.08, -6.77, -6.585], [-1.69, -3.385, -6.584], [-5.074, -3.386, -6.59], [-6.771, 0.0, -5.387], [-3.388, -0.0, -5.388], [-6.766, -3.384, -5.388], [-3.383, -3.386, -5.388], [-3.386, -5.077, -4.19], [-6.771, -5.076, -4.191], [-6.768, -1.692, -4.19], [-3.384, -1.693, -4.191], [-5.077, -1.692, -2.992], [-1.692, -1.692, -2.992], [-5.077, -5.077, -2.992], [-8.461, -5.077, -2.992], [-5.077, 0.0, -1.795], [-1.692, 0.0, -1.795], [-5.077, -3.384, -1.795], [-8.461, -3.384, -1.795], [-3.384, -3.384, -0.598], [-6.769, -3.384, -0.598], [-6.769, 0.0, -0.598], [-3.384, 0.0, -0.598], [-3.384, -1.692, 0.598], [-6.769, -1.692, 0.598], [-3.384, -5.077, 0.598], [-6.769, -5.077, 0.598], [-8.461, -5.077, 1.795], [-5.077, -5.077, 1.795], [-5.077, -1.692, 1.795], [-1.692, -1.692, 1.795], [-8.461, -3.384, 2.992], [-5.077, -3.384, 2.992], [-5.077, 0.0, 2.992], [-1.692, 0.0, 2.992], [-3.387, 0.0, 4.191], [-6.766, -0.005, 4.19], [-3.388, -3.379, 4.188], [-6.766, -3.384, 4.188], [-6.768, -5.074, 5.382], [-3.385, -5.075, 5.37], [-3.382, -1.686, 5.396], [-6.772, -1.7, 5.396], [-5.067, -5.11, 6.567], [-8.47, -5.04, 6.567], [-5.077, -1.691, 6.588], [-1.692, -1.692, 6.61], [-8.484, -6.714, 7.74], [-5.053, -3.437, 7.744], [-1.68, -0.007, 7.82], [-1.705, -3.374, 7.827], [-6.814, -6.759, 8.941], [-6.722, -3.39, 8.95], [-3.419, -3.406, 9.044], [-10.121, -6.722, 9.033], [-6.38, -1.7, 10.073], [-3.776, -1.66, 10.096], [-6.776, -5.083, 10.129], [-3.377, -5.073, 10.366], [-8.222, -5.157, 12.05], [-5.312, -5.304, 12.051], [-7.09, -1.92, 12.335], [-3.177, -1.567, 12.404], [-3.386, -6.444, 13.193], [-5.056, -2.978, 13.148], [-6.79, -6.315, 13.864], [-1.793, -3.029, 13.891], [-4.872, -4.929, 14.868], [-8.786, -5.251, 14.876], [-6.578, -1.659, 15.066], [-3.655, -1.837, 15.095], [-1.735, -0.67, 16.226], [-6.807, -4.032, 16.13], [-3.429, -4.177, 16.755], [-5.126, -0.83, 16.871], [-7.062, -2.184, 17.899], [-5.35, -5.522, 17.79], [-3.148, -2.017, 17.895], [-8.204, -5.345, 17.72], [-3.382, -6.438, 19.101], [-5.108, -3.1, 19.139], [-1.733, -2.988, 19.715], [-6.884, -6.322, 19.621]]}}], "notes_on_the_results": {"notes": ["in cell 1 the two interfaces together are rich in the semiconductor's anions, as the search could choose among a face's endings and add atoms; a real contact with fewer to draw on could have another barrier", "the search could add or remove atoms at the chemical potentials given, as if from a reservoir, and the interface energy includes what that gained; had the two crystals been their only source, with pure elements left over, the same cells would give 0.89 J/m², or less if those elements reacted in turn"]}, "run_times": ["structure search with the learned potential PET-MAD (112 atoms): 1,074 s on 16 vCPUs (AMD EPYC).", "r²SCAN relaxation in our DFT code (112 atoms): 164 s on 16 vCPUs (AMD EPYC).", "r²SCAN single point in our DFT code (112 atoms): 228 s on 16 vCPUs (AMD EPYC)."]}